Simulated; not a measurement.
{"formula": "Dy3Si2O6Cl5", "space_group": "C2/m", "property": "infrared spectrum", "method": {"name": "r²SCAN, from the harmonic vibrations at Γ and the Born charges", "program": "our DFT code", "known_error": "In our tests of r²SCAN on 200 measured infrared and Raman lines of 41 crystals, half of the frequencies were within 1.6% and nine in ten within 7%, soft ones worst, but no intensity was compared with a measurement; none of those tests used our PAW files with 4f in the core."}, "notes": ["By symmetry, the optical modes are 24Ag + 21Bg, seen in Raman spectra alone; and 22Au + 26Bu, seen in infrared spectra alone.", "Only a few kinds of bond are examined in naming a mode's motion, so it may also stretch others.", "The lines are at their harmonic, transverse frequencies, and a negative one is imaginary. Stability away from Γ wasn't calculated. Intensities are areas, averaged over directions and for a mole of the formula as it's written. A relative one has the largest as 100, and is null where symmetry forbids the line. Brackets give the direction of the field that is absorbed. Only the main shares of the kinetic energy are given.", "The remaining notes are on the crystal's structure and ground state.", "Dy is calculated as trivalent, with its 4f electrons held in the core, so their moment and levels are left out. Its PAW file is pslibrary's, regenerated with an added f projector that was set by agreement with VASP.", "The gap in r²SCAN is usually too narrow, but the 4f levels that are left out, above all Pr's and Tb's, can really lie inside a wide gap, and make the real one narrower still."], "caution": "Some of these results are doubtful; see the notes after them.", "structure": {"cell": {"a": 10.559, "b": 10.37, "c": 11.607, "beta": 103.25}, "sites": [["Dy", "4e", 0.25, 0.25, 0], ["Dy", "8j", 0.167, 0.2487, 0.6696], ["Si", "8j", 0.0364, 0.1455, 0.1446], ["O", "4g", 0, 0.1409, 0], ["O", "4i", 0.0483, 0, 0.1955], ["O", "8j", 0.0876, 0.2197, 0.8281], ["O", "8j", 0.1747, 0.2185, 0.1718], ["Cl", "4i", 0.2209, 0, 0.6651], ["Cl", "4i", 0.3126, 0, 0.0028], ["Cl", "4i", 0.3767, 0, 0.3578], ["Cl", "8j", 0.1054, 0.2207, 0.4201]], "relaxed_in": "r²SCAN", "starting_structure": "a calculated one from the Materials Project"}, "values": {"infrared_active_lines": 48, "strongest_line_cm-1": null, "as_calculated_for_the_unstable_structure": {"strongest_line_cm-1": 969, "its_intensity_km_per_mol": 2216, "total_intensity_km_per_mol": 9564, "highest_polar_longitudinal_frequency_cm-1": 1160, "lines": [{"frequency_cm-1": -113, "symmetry": "Bu (⊥ b)", "relative_intensity": 5, "raman_active": false, "kinetic_energy": "Dy 49%, O 48%"}, {"frequency_cm-1": 39, "symmetry": "Bg", "relative_intensity": null, "raman_active": true, "kinetic_energy": "O 46%, Dy 44%"}, {"frequency_cm-1": 45, "symmetry": "Bu (⊥ b)", "relative_intensity": 0, "raman_active": false, "kinetic_energy": "Cl 97%"}, {"frequency_cm-1": 49, "symmetry": "Au (∥ b)", "relative_intensity": 0, "raman_active": false, "kinetic_energy": "Dy 78%, Cl 18%"}, {"frequency_cm-1": 49, "symmetry": "Bg", "relative_intensity": null, "raman_active": true, "kinetic_energy": "Dy 73%, Cl 15%"}, {"frequency_cm-1": 54, "symmetry": "Ag", "relative_intensity": null, "raman_active": true, "kinetic_energy": "Cl 97%"}, {"frequency_cm-1": 64, "symmetry": "Ag", "relative_intensity": null, "raman_active": true, "kinetic_energy": "Cl 93%"}, {"frequency_cm-1": 66, "symmetry": "Bu (⊥ b)", "relative_intensity": 0, "raman_active": false, "kinetic_energy": "Cl 74%, Dy 25%"}, {"frequency_cm-1": 71, "symmetry": "Bu (⊥ b)", "relative_intensity": 3, "raman_active": false, "kinetic_energy": "Cl 77%, Dy 20%"}, {"frequency_cm-1": 73, "symmetry": "Au (∥ b)", "relative_intensity": 0, "raman_active": false, "kinetic_energy": "Dy 88%"}, {"frequency_cm-1": 76, "symmetry": "Bu (⊥ b)", "relative_intensity": 2, "raman_active": false, "kinetic_energy": "Cl 73%, Dy 20%"}, {"frequency_cm-1": 79, "symmetry": "Ag", "relative_intensity": null, "raman_active": true, "kinetic_energy": "Cl 52%, Dy 42%"}, {"frequency_cm-1": 81, "symmetry": "Bg", "relative_intensity": null, "raman_active": true, "kinetic_energy": "Cl 92%"}, {"frequency_cm-1": 83, "symmetry": "Ag", "relative_intensity": null, "raman_active": true, "kinetic_energy": "Cl 95%"}, {"frequency_cm-1": 89, "symmetry": "Au (∥ b)", "relative_intensity": 0, "raman_active": false, "kinetic_energy": "Dy 94%"}, {"frequency_cm-1": 90, "symmetry": "Bu (⊥ b)", "relative_intensity": 0, "raman_active": false, "kinetic_energy": "Cl 95%"}, {"frequency_cm-1": 94, "symmetry": "Ag", "relative_intensity": null, "raman_active": true, "kinetic_energy": "Dy 49%, Cl 47%"}, {"frequency_cm-1": 96, "symmetry": "Bu (⊥ b)", "relative_intensity": 0, "raman_active": false, "kinetic_energy": "Cl 97%"}, {"frequency_cm-1": 97, "symmetry": "Ag", "relative_intensity": null, "raman_active": true, "kinetic_energy": "Cl 78%, Dy 17%"}, {"frequency_cm-1": 98, "symmetry": "Au (∥ b)", "relative_intensity": 3, "raman_active": false, "kinetic_energy": "Cl 59%, Dy 37%"}, {"frequency_cm-1": 110, "symmetry": "Au (∥ b)", "relative_intensity": 0, "raman_active": false, "kinetic_energy": "Dy 45%, Cl 22%, O 19%"}, {"frequency_cm-1": 111, "symmetry": "Ag", "relative_intensity": null, "raman_active": true, "kinetic_energy": "Cl 95%"}, {"frequency_cm-1": 116, "symmetry": "Bu (⊥ b)", "relative_intensity": 2, "raman_active": false, "kinetic_energy": "Cl 88%"}, {"frequency_cm-1": 116, "symmetry": "Bg", "relative_intensity": null, "raman_active": true, "kinetic_energy": "Dy 85%"}, {"frequency_cm-1": 123, "symmetry": "Ag", "relative_intensity": null, "raman_active": true, "kinetic_energy": "Cl 94%"}, {"frequency_cm-1": 127, "symmetry": "Bu (⊥ b)", "relative_intensity": 2, "raman_active": false, "kinetic_energy": "O 36%, Dy 33%, Cl 25%"}, {"frequency_cm-1": 135, "symmetry": "Ag", "relative_intensity": null, "raman_active": true, "kinetic_energy": "Dy 61%, O 21%, Cl 16%"}, {"frequency_cm-1": 139, "symmetry": "Au (∥ b)", "relative_intensity": 0, "raman_active": false, "kinetic_energy": "Dy 81%"}, {"frequency_cm-1": 146, "symmetry": "Bu (⊥ b)", "relative_intensity": 0, "raman_active": false, "kinetic_energy": "Dy 52%, Cl 34%"}, {"frequency_cm-1": 146, "symmetry": "Bg", "relative_intensity": null, "raman_active": true, "kinetic_energy": "Cl 37%, Dy 37%, O 25%"}, {"frequency_cm-1": 155, "symmetry": "Ag", "relative_intensity": null, "raman_active": true, "kinetic_energy": "Dy 54%, Cl 26%, O 19%"}, {"frequency_cm-1": 155, "symmetry": "Au (∥ b)", "relative_intensity": 8, "raman_active": false, "kinetic_energy": "Dy 49%, O 22%, Cl 20%"}, {"frequency_cm-1": 156, "symmetry": "Bu (⊥ b)", "relative_intensity": 5, "raman_active": false, "kinetic_energy": "Dy 63%, Cl 32%"}, {"frequency_cm-1": 160, "symmetry": "Bu (⊥ b)", "relative_intensity": 3, "raman_active": false, "kinetic_energy": "Dy 62%, Cl 34%"}, {"frequency_cm-1": 168, "symmetry": "Bg", "relative_intensity": null, "raman_active": true, "kinetic_energy": "O 58%, Si 33%", "motion": "turns Si₄O₁₂ groups"}, {"frequency_cm-1": 169, "symmetry": "Bu (⊥ b)", "relative_intensity": 12, "raman_active": false, "kinetic_energy": "Cl 59%, Dy 34%"}, {"frequency_cm-1": 173, "symmetry": "Au (∥ b)", "relative_intensity": 0, "raman_active": false, "kinetic_energy": "Cl 64%, Dy 27%"}, {"frequency_cm-1": 181, "symmetry": "Ag", "relative_intensity": null, "raman_active": true, "kinetic_energy": "O 69%, Dy 21%", "motion": "bends Si₄O₁₂ groups"}, {"frequency_cm-1": 183, "symmetry": "Bg", "relative_intensity": null, "raman_active": true, "kinetic_energy": "Cl 60%, Dy 23%"}, {"frequency_cm-1": 197, "symmetry": "Bu (⊥ b)", "relative_intensity": 3, "raman_active": false, "kinetic_energy": "O 58%, Dy 34%"}, {"frequency_cm-1": 198, "symmetry": "Ag", "relative_intensity": null, "raman_active": true, "kinetic_energy": "O 63%, Dy 22%", "motion": "bends Si₄O₁₂ groups"}, {"frequency_cm-1": 199, "symmetry": "Bu (⊥ b)", "relative_intensity": 16, "raman_active": false, "kinetic_energy": "Dy 47%, O 24%, Cl 22%"}, {"frequency_cm-1": 215, "symmetry": "Au (∥ b)", "relative_intensity": 7, "raman_active": false, "kinetic_energy": "O 48%, Cl 43%"}, {"frequency_cm-1": 217, "symmetry": "Bu (⊥ b)", "relative_intensity": 0, "raman_active": false, "kinetic_energy": "Cl 37%, Si 35%, O 25%"}, {"frequency_cm-1": 220, "symmetry": "Ag", "relative_intensity": null, "raman_active": true, "kinetic_energy": "Cl 94%"}, {"frequency_cm-1": 223, "symmetry": "Bg", "relative_intensity": null, "raman_active": true, "kinetic_energy": "Cl 92%"}, {"frequency_cm-1": 227, "symmetry": "Au (∥ b)", "relative_intensity": 5, "raman_active": false, "kinetic_energy": "Cl 88%"}, {"frequency_cm-1": 235, "symmetry": "Au (∥ b)", "relative_intensity": 0, "raman_active": false, "kinetic_energy": "Cl 53%, O 38%"}, {"frequency_cm-1": 240, "symmetry": "Au (∥ b)", "relative_intensity": 0, "raman_active": false, "kinetic_energy": "O 79%, Cl 18%", "motion": "bends Si₄O₁₂ groups"}, {"frequency_cm-1": 242, "symmetry": "Bg", "relative_intensity": null, "raman_active": true, "kinetic_energy": "Cl 81%"}, {"frequency_cm-1": 244, "symmetry": "Ag", "relative_intensity": null, "raman_active": true, "kinetic_energy": "Cl 84%"}, {"frequency_cm-1": 248, "symmetry": "Au (∥ b)", "relative_intensity": 22, "raman_active": false, "kinetic_energy": "Cl 75%"}, {"frequency_cm-1": 248, "symmetry": "Bg", "relative_intensity": null, "raman_active": true, "kinetic_energy": "O 81%", "motion": "turns Si₄O₁₂ groups"}, {"frequency_cm-1": 248, "symmetry": "Bu (⊥ b)", "relative_intensity": 12, "raman_active": false, "kinetic_energy": "O 76%, Dy 15%"}, {"frequency_cm-1": 253, "symmetry": "Ag", "relative_intensity": null, "raman_active": true, "kinetic_energy": "O 70%, Cl 15%", "motion": "turns Si₄O₁₂ groups"}, {"frequency_cm-1": 263, "symmetry": "Bg", "relative_intensity": null, "raman_active": true, "kinetic_energy": "Cl 88%"}, {"frequency_cm-1": 265, "symmetry": "Bg", "relative_intensity": null, "raman_active": true, "kinetic_energy": "Si 45%, O 37%", "motion": "bends Si₄O₁₂ groups"}, {"frequency_cm-1": 279, "symmetry": "Bu (⊥ b)", "relative_intensity": 0, "raman_active": false, "kinetic_energy": "O 87%", "motion": "bends Si₄O₁₂ groups"}, {"frequency_cm-1": 287, "symmetry": "Au (∥ b)", "relative_intensity": 0, "raman_active": false, "kinetic_energy": "Cl 93%"}, {"frequency_cm-1": 291, "symmetry": "Ag", "relative_intensity": null, "raman_active": true, "kinetic_energy": "O 93%", "motion": "bends Si₄O₁₂ groups"}, {"frequency_cm-1": 297, "symmetry": "Bg", "relative_intensity": null, "raman_active": true, "kinetic_energy": "Cl 91%"}, {"frequency_cm-1": 383, "symmetry": "Au (∥ b)", "relative_intensity": 0, "raman_active": false, "kinetic_energy": "O 76%, Si 16%", "motion": "bends Si₄O₁₂ groups"}, {"frequency_cm-1": 389, "symmetry": "Au (∥ b)", "relative_intensity": 1, "raman_active": false, "kinetic_energy": "O 85%", "motion": "bends Si₄O₁₂ groups"}, {"frequency_cm-1": 405, "symmetry": "Bg", "relative_intensity": null, "raman_active": true, "kinetic_energy": "O 63%, Si 35%", "motion": "bends Si₄O₁₂ groups"}, {"frequency_cm-1": 412, "symmetry": "Bu (⊥ b)", "relative_intensity": 0, "raman_active": false, "kinetic_energy": "O 96%", "motion": "bends Si₄O₁₂ groups"}, {"frequency_cm-1": 416, "symmetry": "Ag", "relative_intensity": null, "raman_active": true, "kinetic_energy": "O 78%, Si 21%", "motion": "bends Si₄O₁₂ groups"}, {"frequency_cm-1": 417, "symmetry": "Ag", "relative_intensity": null, "raman_active": true, "kinetic_energy": "O 94%", "motion": "bends Si₄O₁₂ groups"}, {"frequency_cm-1": 421, "symmetry": "Bu (⊥ b)", "relative_intensity": 9, "raman_active": false, "kinetic_energy": "O 90%", "motion": "bends Si₄O₁₂ groups"}, {"frequency_cm-1": 428, "symmetry": "Bg", "relative_intensity": null, "raman_active": true, "kinetic_energy": "O 68%, Si 30%", "motion": "bends Si₄O₁₂ groups"}, {"frequency_cm-1": 481, "symmetry": "Au (∥ b)", "relative_intensity": 0, "raman_active": false, "kinetic_energy": "O 57%, Si 40%", "motion": "bends Si₄O₁₂ groups"}, {"frequency_cm-1": 481, "symmetry": "Au (∥ b)", "relative_intensity": 12, "raman_active": false, "kinetic_energy": "O 68%, Si 30%", "motion": "bends Si₄O₁₂ groups"}, {"frequency_cm-1": 490, "symmetry": "Bg", "relative_intensity": null, "raman_active": true, "kinetic_energy": "O 73%, Si 26%", "motion": "bends Si₄O₁₂ groups"}, {"frequency_cm-1": 490, "symmetry": "Ag", "relative_intensity": null, "raman_active": true, "kinetic_energy": "O 68%, Si 31%", "motion": "bends Si₄O₁₂ groups"}, {"frequency_cm-1": 502, "symmetry": "Bu (⊥ b)", "relative_intensity": 44, "raman_active": false, "kinetic_energy": "O 68%, Si 28%", "motion": "bends Si₄O₁₂ groups"}, {"frequency_cm-1": 527, "symmetry": "Ag", "relative_intensity": null, "raman_active": true, "kinetic_energy": "O 93%", "motion": "bends Si₄O₁₂ groups"}, {"frequency_cm-1": 535, "symmetry": "Bu (⊥ b)", "relative_intensity": 6, "raman_active": false, "kinetic_energy": "O 72%, Si 26%", "motion": "bends Si₄O₁₂ groups"}, {"frequency_cm-1": 561, "symmetry": "Bg", "relative_intensity": null, "raman_active": true, "kinetic_energy": "O 82%, Si 15%", "motion": "bends Si₄O₁₂ groups"}, {"frequency_cm-1": 601, "symmetry": "Ag", "relative_intensity": null, "raman_active": true, "kinetic_energy": "Si 56%, O 44%", "motion": "stretches Si–O symmetrically"}, {"frequency_cm-1": 625, "symmetry": "Au (∥ b)", "relative_intensity": 0, "raman_active": false, "kinetic_energy": "Si 73%, O 26%", "motion": "stretches Si–O"}, {"frequency_cm-1": 725, "symmetry": "Bu (⊥ b)", "relative_intensity": 27, "raman_active": false, "kinetic_energy": "Si 53%, O 47%", "motion": "stretches Si–O"}, {"frequency_cm-1": 810, "symmetry": "Ag", "relative_intensity": null, "raman_active": true, "kinetic_energy": "Si 70%, O 29%", "motion": "stretches Si–O"}, {"frequency_cm-1": 872, "symmetry": "Bg", "relative_intensity": null, "raman_active": true, "kinetic_energy": "O 82%, Si 18%", "motion": "stretches Si–O symmetrically"}, {"frequency_cm-1": 910, "symmetry": "Au (∥ b)", "relative_intensity": 27, "raman_active": false, "kinetic_energy": "O 77%, Si 22%", "motion": "stretches Si–O symmetrically"}, {"frequency_cm-1": 959, "symmetry": "Bu (⊥ b)", "relative_intensity": 22, "raman_active": false, "kinetic_energy": "O 67%, Si 33%", "motion": "stretches Si–O symmetrically"}, {"frequency_cm-1": 969, "symmetry": "Bu (⊥ b)", "relative_intensity": 100, "raman_active": false, "kinetic_energy": "O 56%, Si 44%", "motion": "stretches Si–O antisymmetrically"}, {"frequency_cm-1": 971, "symmetry": "Ag", "relative_intensity": null, "raman_active": true, "kinetic_energy": "O 55%, Si 45%", "motion": "stretches Si–O antisymmetrically"}, {"frequency_cm-1": 1008, "symmetry": "Ag", "relative_intensity": null, "raman_active": true, "kinetic_energy": "O 71%, Si 28%", "motion": "stretches Si–O symmetrically"}, {"frequency_cm-1": 1020, "symmetry": "Au (∥ b)", "relative_intensity": 0, "raman_active": false, "kinetic_energy": "O 61%, Si 39%", "motion": "stretches Si–O antisymmetrically"}, {"frequency_cm-1": 1035, "symmetry": "Bg", "relative_intensity": null, "raman_active": true, "kinetic_energy": "O 61%, Si 39%", "motion": "stretches Si–O antisymmetrically"}, {"frequency_cm-1": 1069, "symmetry": "Bg", "relative_intensity": null, "raman_active": true, "kinetic_energy": "O 78%, Si 22%", "motion": "stretches Si–O antisymmetrically"}, {"frequency_cm-1": 1107, "symmetry": "Au (∥ b)", "relative_intensity": 37, "raman_active": false, "kinetic_energy": "O 79%, Si 21%", "motion": "stretches Si–O"}, {"frequency_cm-1": 1118, "symmetry": "Bg", "relative_intensity": null, "raman_active": true, "kinetic_energy": "O 89%", "motion": "stretches Si–O"}, {"frequency_cm-1": 1140, "symmetry": "Bu (⊥ b)", "relative_intensity": 32, "raman_active": false, "kinetic_energy": "O 84%, Si 15%", "motion": "stretches Si–O"}]}}, "ground_state": {"method": "r²SCAN", "program": "our DFT code", "energy_above_hull_meV_per_atom": 0, "magnetic_order_without_4f_moments": "none"}, "notes_on_the_results": {"notes": ["No line or strength counts as a value, since the structure is unstable.", "The Born charges, as means over directions and each element's atoms, are 3.94 for Dy, 3.46 for Si, −2.05 for O and −1.29 for Cl. A line's dipole needn't follow from the mean Born charges, since their principal values run from −3.13 to −1.14 for O and from −2.76 to −0.54 for Cl.", "An imaginary frequency means that in r²SCAN the crystal would distort along that vibration. Moving the atoms along the vibration at 113i cm⁻¹ would lower the space group to Cm."]}, "run_times": {"this_property": ["Our DFT code, r²SCAN DFPT Γ-point phonons, permittivity and Born charges with their ground state (32 atoms, 18 k-points, 4×4×4 k-mesh for the field's response in a reduced basis): 20 min on 16 vCPUs (Intel Xeon)."]}}